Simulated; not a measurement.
{"formula": "As2S3", "space_group": "P2_1/c", "property": "effective masses", "method": {"name": "r²SCAN+rVV10 without spin–orbit coupling or phonons, as the bare bands' conductivity masses, averaged over each edge's carriers at 300 K", "program": "The DFT code and BoltzTraP2 26.3.1", "known_error": "In our tests against HSE06 with spin–orbit coupling, r²SCAN's mean masses were 8% off for the electrons of 12 semiconductors and 13% off for the holes of nine, which were mostly too light."}, "notes": ["A carrier's mass is the harmonic mean over directions.", "The distance to the next band is the least at one k-point, among the states within 0.1 eV of the edge.", "Coordinates of k are in the reciprocal axes of the conventional cell.", "The remaining notes are on the crystal's structure and ground state.", "The gap in r²SCAN+rVV10 is typically 20 to 30% too narrow, by our tests."], "values": {"electron_mass_mₑ": 1.5, "electron_masses_by_direction_mₑ": {"at 28° from the normal to the bc plane": 1.3, "along b": 1.4, "at 28° from c": 2.1}, "electron_mass_within_layers_mₑ": 1.6, "electron_density_of_states_mass_mₑ": 3.6, "effective_density_of_conduction_states_at_300_K_per_cm3": 1.7e+20, "conduction_bottom_at": "near k = (0.07, 0.29, −0.31)", "distance_to_the_next_conduction_band_eV": 0.0, "hole_mass_mₑ": 1.1, "hole_masses_by_direction_mₑ": {"at 3° from c": 0.55, "along b": 1.6, "at 3° from the normal to the bc plane": 6.0}, "hole_mass_within_layers_mₑ": 1.0, "hole_density_of_states_mass_mₑ": 2.1, "effective_density_of_valence_states_at_300_K_per_cm3": 7.4e+19, "valence_top_at": "zone-boundary point k = (0.5, 0, 0)", "distance_to_the_next_valence_band_eV": 0.11}, "structure": {"cell": {"a": 4.28, "b": 9.634, "c": 12.196, "beta": 110.06}, "sites": [["As", "4e", 0.0988, 0.3074, 0.2342], ["As", "4e", 0.3759, 0.179, 0.0129], ["S", "4e", 0.0572, 0.706, 0.1224], ["S", "4e", 0.1669, 0.1027, 0.1516], ["S", "4e", 0.3868, 0.6222, 0.9006]], "relaxed_in": "r²SCAN+rVV10", "starting_structure": "a measured one from the Crystallography Open Database"}, "ground_state": {"method": "r²SCAN+rVV10", "program": "dft", "energy_above_hull_meV_per_atom": 0, "magnetic_order": "none"}, "run_times": {"this_property": ["r²SCAN+rVV10 single point with band energies, 6 runs (20 atoms, 20 k-points): from 18 s (bands at 40 k-points) to 74 s (bands at 320 k-points) on 16 vCPUs, summing to 4.7 min.", "r²SCAN+rVV10 single point with band energies (20 atoms, 20 k-points, bands at 2 k-points): 18 s on 4 vCPUs (AMD EPYC).", "BoltzTraP2, band interpolation and Boltzmann transport (20 atoms, 8 bands, 781 irreducible k-points): 25 s on 4 vCPUs (Intel Xeon).", "Together these used 78 vCPU-minutes."]}}